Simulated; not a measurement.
{"formula": "RbMgCo2Br8", "space_group": "P-1", "property": "relaxed structure and formation energy", "method": {"name": "r²SCAN+U+rVV10 (U = 2.3 eV on Co)", "program": "dft", "known_error": "On oxides and halides with a U in our tests, it missed measured formation enthalpies by 0.03 eV per atom and volumes by 2% on average. Its competing phases and elements may have used any of our builds. Put on one zero, their energies agreed within 0.13 meV per atom in nine of ten, but about one magnetic run in fifty ended in another state."}, "notes": ["A learned potential took the relaxation's first steps, and DFT finished it. No distortion of lower symmetry was looked for, except any that an order of spins or orbitals brings, so the crystal may be unstable against one.", "The hull is built from a list of measured and predicted phases of these elements, in the same method. Most of those were relaxed by a learned potential and then loosely by DFT, which in a few left the potential's cell as it was.", "The energies of the metals with a U, and of O₂, F₂ and Cl₂, each have a shift that is fitted to measured formation enthalpies.", "The states at the Fermi level are averaged over about 0.1 eV.", "A label such as Br1 counts that element's sites, in the structure's order.", "The formation energy is relative to bcc Rb, hcp Mg, Co's fitted energy and solid Br₂.", "Our list of phases has no other structure of this formula, so none was compared.", "r²SCAN+U+rVV10 can choose the wrong magnetic order, or give one to a crystal that really has none."], "caution": "Some of these results are doubtful; see the notes after them.", "values": {"formation_energy_eV_per_atom": -1.015, "energy_above_hull_meV_per_atom": 101, "band_gap_eV": 0.0, "states_at_fermi_level_per_eV_per_atom": 0.56, "unenhanced_sommerfeld_coefficient_mJ_per_K2_per_mol_of_atoms": 1.32, "density_g_per_cm3": 4.13, "volume_Å3_per_atom": 29.07, "magnetic_order": "antiferromagnetic", "kind_of_order_is_decided_in_this_method": false, "net_moment_μB_per_formula_unit": 0.0, "dimensions_of_bonding": 3, "is_polar": false, "nearest_neighbours_Å": {"Co–Br": 2.38, "Mg–Br": 2.65, "Rb–Br": 3.67}, "neighbours": {"Rb": "12 Br at 3.67 to 4.01 Å [RbBr₁₂ cuboctahedron]", "Mg": "6 Br (2 at 2.65, 2 at 2.67 and 2 at 2.68 Å) [MgBr₆ octahedron]", "Co": "4 Br (1 at 2.38, 1 at 2.39 and 2 at 2.40 Å) [CoBr₄ tetrahedron, angles 105 to 113°]", "Br1, Br2 and Br4": "1 Co at 2.39 to 2.40 Å, 1 Mg at 2.65 to 2.68 Å and 1 Rb at 3.67 to 3.86 Å", "Br3": "1 Co at 2.38 Å and 3 Rb (1 at 3.68, 1 at 3.74 and 1 at 4.01 Å)"}, "lowest_mixture_of_other_formulas": [{"formula": "CoBr2", "space_group": "P-3m1", "share_of_atoms": 0.5, "formation_energy_eV_per_atom": -0.679, "structure_is_from": "the Materials Project"}, {"formula": "RbMgBr3", "space_group": "P6_3/mmc", "share_of_atoms": 0.208, "formation_energy_eV_per_atom": -1.848, "structure_is_by_analogy": true}, {"formula": "RbBr3", "space_group": "Pnma", "share_of_atoms": 0.167, "formation_energy_eV_per_atom": -1.063, "structure_is_by_analogy": true}, {"formula": "MgBr2", "space_group": "P-3m1", "share_of_atoms": 0.125, "formation_energy_eV_per_atom": -1.71, "structure_is_from": "the Materials Project"}], "energy_above_that_mixture_meV_per_atom": 101}, "structure": {"cell": {"a": 6.572, "b": 6.597, "c": 9.895, "alpha": 72.21, "beta": 72.34, "gamma": 60.32}, "sites": [["Rb", "1a", 0, 0, 0], ["Mg", "1h", 0.5, 0.5, 0.5], ["Co", "2i", 0.2493, 0.2379, 0.2599], ["Br", "2i", 0.1257, 0.7772, 0.6716], ["Br", "2i", 0.2176, 0.5737, 0.3275], ["Br", "2i", 0.3453, 0.2992, 0.0034], ["Br", "2i", 0.4282, 0.1287, 0.6593]], "relaxed_in": "r²SCAN+U+rVV10 (U = 2.3 eV on Co)", "before_relaxation": {"source": "a calculated one from the Alexandria database", "space_group": "R-3", "cell": {"a": 6.726, "c": 29.686}, "sites": [["Rb", "3a", 0, 0, 0], ["Mg", "3b", 0, 0, 0.5], ["Co", "6c", 0, 0, 0.2442], ["Br", "6c", 0, 0, 0.3227], ["Br", "18f", 0.0009, 0.3265, 0.554]]}}, "notes_on_the_results": {"notes": ["The crystal's relaxation began in space group R-3 with 12 atoms in the primitive cell, and didn't keep that symmetry.", "Through its 6 Br, Mg shares corners with 6 Co. Through its 4 Br, Co shares corners with 3 Mg. That count leaves out Rb.", "The magnetic order is undecided, since the lowest states are too close to rank with confidence.", "Occupations of the d shells' natural orbitals, out of 1 for each spin, with U = 2.3 eV on Co: Co, majority 1.00 × 4, 0.99 and minority 0.99, 0.92, 0.14 × 2, 0.12.", "The electrons with a U may settle in several states, and this is the lowest that a search found in this cell.", "Its Fermi level lies about 0.2 eV below a gap of about 2.6 eV, with 2 holes between them for every 24 atoms.", "The crystal comes out as a metal with its U, which suits insulators: a U favours moments, and an order of charges or orbitals that would open a gap can be missed."]}, "run_times": {"relaxation_and_ground_state": ["The learned potential PET-OMat, first guess at the structure, which DFT may not use (12 atoms): 9 s on 4 vCPUs (Intel Xeon).", "r²SCAN+U+rVV10 single point, 3 runs (12 atoms, 32 k-points, spin-polarised): 17 to 62 s each on 4 vCPUs (Intel Xeon), summing to 98 s.", "r²SCAN+U+rVV10 single point, 23 runs (spin-polarised): from 11 s (12 atoms, 81 k-points, light settings) to 5.0 min (24 atoms, 196 k-points) on 16 vCPUs (Intel Xeon), summing to 18 min.", "r²SCAN+U+rVV10 search for the lowest filling of the orbitals, 2 runs (12 atoms, spin-polarised, light settings): 4.2 min (12 k-points) and 4.3 min (16 k-points) on 4 vCPUs (Intel Xeon).", "r²SCAN+U+rVV10 search for the lowest filling of the orbitals (24 atoms, 6 k-points, spin-polarised, light settings): 41 s on 16 vCPUs (Intel Xeon).", "r²SCAN+U+rVV10 relaxation, 5 runs (spin-polarised): from 17 s (12 atoms, 196 k-points, 2 steps) to 2.1 min (24 atoms, 72 k-points, 9 steps) on 16 vCPUs (Intel Xeon), summing to 6.1 min.", "r²SCAN+U+rVV10 single point (12 atoms, 81 k-points, light settings): 32 s on 4 vCPUs (Intel Xeon).", "r²SCAN+U+rVV10 single point with band energies (24 atoms, 196 k-points, bands at 211 k-points, spin-polarised): 2.7 min on 16 vCPUs (Intel Xeon).", "Together these used 8.1 vCPU-hours."]}}